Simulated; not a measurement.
{"formula": "SrNb8O14", "space_group": "Pbam", "property": "surface energy and band edges", "of": {"face": "(0 1 0)", "terminations": ["O, with O at 0.30 Å and 2 Nb at 1.06 Å beneath it as cut", "2 O, with 2 Nb at 0.80 Å and 4 O at 1.68 Å beneath it as cut"]}, "method": {"name": "r²SCAN on a slab, with HSE06 for the band edges that are marked so", "program": "dft", "known_error": "We haven't tested such a face's values against measurement."}, "notes": ["The surface stress is rough: in our test on one face of a metal, it went from 0.8 to 1.9 N/m with the mesh and the thickness.", "The cut isn't flat, but goes round some atoms.", "The slab's two sides differ, so its energy and stress are their means, and any pair of numbers is in the order of the terminations.", "The slab is bare and stoichiometric. A learned potential (PET-OMat) chose its cut and starting positions, from which r²SCAN relaxed it, with its middle held. A reconstruction may have been missed."], "caution": "Some of these results are doubtful; see the notes after them.", "structure": {"cell": {"a": 9.255, "b": 10.281, "c": 5.949}, "sites": [["Sr", "2a", 0, 0, 0], ["Nb", "4g", 0.1195, 0.335, 0], ["Nb", "4h", 0.117, 0.8371, 0.5], ["Nb", "8i", 0.1253, 0.5767, 0.2313], ["O", "2b", 0, 0, 0.5], ["O", "2d", 0, 0.5, 0.5], ["O", "4g", 0.2365, 0.1514, 0], ["O", "4h", 0.233, 0.6802, 0.5], ["O", "8i", 0.0057, 0.7537, 0.2466], ["O", "8i", 0.2393, 0.9136, 0.2468]], "relaxed_in": "r²SCAN", "starting_structure": "a measured one from the Crystallography Open Database", "slab": {"atoms": 92, "thickness_A": 20.6, "surface_cell": {"a": 5.95, "b": 9.26, "gamma": 90.0}}}, "values": {"mean_surface_energy_J_per_m2": 1.79, "ionisation_energy_eV": null, "electron_affinity_eV": null, "mean_tensile_surface_stress_averaged_over_directions_N_per_m": 0.5, "outer_atoms_move_out_from_slab_middle_A": [{"O": 0.16}, {"O": -0.2}]}, "ground_state": {"method": "r²SCAN", "program": "dft", "energy_above_hull_meV_per_atom": 0, "magnetic_order": "none"}, "notes_on_the_results": {"notes": ["Once relaxed, the slab seems to have an electric field inside, which tilts its levels from one face to the other. So its levels are unreliable, and aren't given as values.", "Relaxing moves O atoms by up to 1.1 Å, so the values are of a face that has rearranged, and may no longer end as it was cut.", "The slab has no gap, because its faces have states of their own or charge passes between them. Moments or a larger reconstruction could open a gap and lower the energy.", "The cut breaks 12.7 Nb–O (1.94 to 2.18 Å), 7.3 Nb–Nb (2.80 to 2.84 Å) and 7.3 Sr–O (2.80 to 2.93 Å) bonds per nm², for the two new faces together.", "Another cut of this face gives 1.89 J/m².", "The remaining notes are on the crystal's structure and ground state.", "In r²SCAN, a gap as narrow as this crystal's is often half the real one, or less."]}, "run_times": {"this_property": ["The learned potential PET-OMat, first guess at the structure, which DFT may not use (46 atoms): 14 s on 4 vCPUs (AMD EPYC).", "The learned potential PET-OMat, screening and relaxations of candidate slabs, 4 runs: from 1.9 min (at most 128 atoms, 1 face) to 9.4 min (at most 200 atoms, 8 faces) on 16 vCPUs (AMD EPYC), summing to 20 min.", "r²SCAN relaxation in a fixed cell, 15 runs (cell with vacuum): from 48 s (46 atoms, 12 k-points, 9 steps) to 8.3 min (138 atoms, 21 k-points, 8 steps) on 16 vCPUs (AMD EPYC), summing to 57 min.", "r²SCAN single point, 26 runs: from 22 s (46 atoms, 12 k-points, cell with vacuum) to 12 min (92 atoms, 60 k-points, cell with vacuum) on 16 vCPUs, summing to 1.7 h.", "HSE06 single point with band energies (46 atoms, 45 k-points, bands at 2 k-points): 66 s on 32 vCPUs (AMD EPYC).", "HSE06 single point, 4 runs: from 3.6 min (46 atoms, 45 k-points) to 94 min (92 atoms, 8 k-points, cell with vacuum) on 32 vCPUs (AMD EPYC), summing to 3.9 h.", "HSE06 single point, 2 runs (46 atoms, 12 k-points, cell with vacuum): 31 to 32 min each on 16 vCPUs (AMD EPYC).", "r²SCAN single point with band energies, 3 runs: from 11 s (46 atoms, 45 k-points, bands at 1 k-point) to 4.9 min (92 atoms, 60 k-points, bands at 18 k-points, cell with vacuum) on 16 vCPUs (AMD EPYC), summing to 5.3 min.", "Together these used 190 vCPU-hours.", "These runs were for 5 cuts of its faces together."]}}